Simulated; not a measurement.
{"step": "CoCl2* + SiCl3* → CoCl* + SiCl4*", "face": "CoSi₂(110)", "about": "Part of a network of reactions for the thermal atomic layer deposition of CoSi2 on itself. The slab was cut from the crystal at rev-vdW-DF2's lattice (a = 5.349 Å), and is 7.6 Å thick, with its lowest 60% of atoms held and Co and Si outermost. In rev-vdW-DF2 its surface energy is 16% above that of the lowest face that was tried, (111), at chemical potentials midway between those of the film's equilibria with its two neighbouring solids. In rev-vdW-DF2's tests of this slab with Cl, CO and an adatom, a finer k-mesh than the energies' moved an energy of adsorption by up to 0.03 eV (1.8%), a wider cell (where the site was the same) by 0.02 eV (1.3%), and more held layers by 0.03 eV (1.8%), where the percentages are of those energies' mean size.", "method": "Plane-wave PAW DFT in our DFT code. rev-vdW-DF2 made the structures and vibrations, from starts that learned potentials proposed, and r²SCAN+rVV10, optB88-vdW and RPBE are single points on those structures. optB88-vdW is close kin to rev-vdW-DF2, so their agreement shows little, and RPBE has no dispersion, so it binds large fragments too weakly. A star marks what is adsorbed. Each fragment is alone in its cell on a clean face, where a film that grows is crowded and rough. Energies are electronic, with no zero-point energy unless they say so. The slab is Co30Si60, with its lowest 54 atoms held, in a cell of 1.21 nm² by 27.5 Å, with a dipole correction. Its k-mesh is 2×2 shifted for structures and 3×3 shifted for energies, which are extrapolated from a Gaussian smearing of 0.2 eV. Each energy had a search for lower electronic states. rev-vdW-DF2's also tested for a magnet, and the other methods have spin only where it found one. Wavenumbers are with the slab held still, so by the reduced mass the stretch of a bond to one of its atoms is too low, by up to about half where that atom is much the lighter. Reactants and products are each at their lowest found, and apart, from runs that aren't among those timed here. For a metal complex that any cycle doses, a whole silane, H2, O2, O3 and N2O, that is only among the forms in which it lands from the gas. Atoms count as bonded within 1.22 times the sum of their covalent radii plus 0.1 Å, and hollows of different stacking aren't told apart.", "search": "The learned potential PET-MAD began 36 scans and 80 guesses with the bonds half made, and refined the lowest. Another learned potential climbed from 32 copies of the lowest tops. DFT tried 1 of the lowest paths, and a lower one may exist. Moves between sites and conformers are taken to be faster than the step. One calculator jumped between all these structures, which is the likely cause of any warning on its trajectory's energy.", "known_errors": ["Against 15 barriers of small molecules on Ru, Rh, Ir and NiAl, derived from measurements (three are those of functionals that match molecular beams, one of them RPBE), the mean absolute error was 0.41 eV (46% of the mean size) in rev-vdW-DF2, 0.50 (55%) in r²SCAN+rVV10, 0.35 (39%) in optB88-vdW and 0.16 (18%) in RPBE. On average rev-vdW-DF2 put the 7 from the gas 0.56 eV (77%) too low, the 5 splittings on the surface 0.29 eV (31%) too low and the 3 recombinations 0.28 eV (22%) too high. In rev-vdW-DF2, 29 differences between them of over 0.2 eV (0.87 on average) were 58% off, and 86% had the right sign. So rev-vdW-DF2 missed our pass mark (0.2 eV and 25%, with differences under 50% off and 85% right in sign). RPBE met it. Trends between faces are barely tested. No measured case had a halogen, a precursor or a large ligand, or was on Mo or a silicide.", "In all 26 whole reactions that were checked against tabulated enthalpies (of metal halides, carbonyls and RuO₄), all four methods put the way from the gaseous precursor to the film too far uphill, by a mean 1.6 to 1.9 eV a molecule (47% to 57% of the mean size). Their spread doesn't show this error, and how it's shared among the steps is unknown.", "A random 162 steps were searched again on PET-MAD alone, about three times as hard and from another seed. In rev-vdW-DF2 its top was over 0.1 eV lower (about 14% of a typical barrier) in 24, and that much higher in 11. Only 10 of the lower ones were converged saddles that lead to the products, and those were at most 0.5 eV lower.", "As a test of the program alone, VASP made r²SCAN+rVV10 single points on the same structures for 1099 steps of smaller fragments without spin. Its barriers differed from our DFT code's by a mean 0.004 eV (0.6% of their mean size), and by at most 0.03."], "outcome": "The top is a saddle that was converged on DFT's forces, with a negative curvature along its mode. DFT relaxations from its two sides gave the structures before and after it. Those could stop at 0.05 eV/Å, so either may be a shelf and no true minimum. It's the highest point of a path of several stages, not all of which DFT followed.", "reaction_energy_eV": {"rev-vdW-DF2": 0.13, "r²SCAN+rVV10": 0.09, "optB88-vdW": 0.2, "RPBE": -0.23, "range": "0.43 eV, 265% of their mean size (0.11 eV without RPBE)", "signs": "differ, but only by RPBE's"}, "in_rev-vdW-DF2": {"apart": {"CoCl2*": "Co to 2 Co and 2 Si; Cl to 1 Co (×2)", "SiCl3*": "Si to 1 Co", "CoCl*": "Co to 4 Co and 6 Si; Cl to 1 Co and 1 Si", "SiCl4*": "no bond to the slab"}, "along_the_path": {"before": {"eV_against_the_top_on_the_structures_mesh": -0.88, "parting_Co1–Cl2_Å": 2.16, "forming_Cl2–Si5_Å": 4.33, "bonded": "Co to 2 Co and 2 Si; Cl to 1 Co (×3)"}, "top": {"eV_against_the_top_on_the_structures_mesh": 0.0, "parting_Co1–Cl2_Å": 2.15, "forming_Cl2–Si5_Å": 2.84, "bonded": "Co to 2 Co and 2 Si; Cl to 1 Co (×2)"}, "after": {"eV_against_the_top_on_the_structures_mesh": -0.91, "parting_Co1–Cl2_Å": 2.33, "forming_Cl2–Si5_Å": 2.1, "bonded": "Co to 2 Co and 2 Si; Cl to 1 Co"}}, "at_the_top": {"bonds_to_the_slab_Å": {"Co1–Si(s)": [2.17, 2.19], "Co1–Co(s)": [2.45, 2.47], "Cl2–Co(s)": [2.37], "Cl3–Co(s)": [2.34]}, "own_bonds_Å": {"Co1–Cl2": 2.15, "Co1–Cl3": 2.15, "Cl4–Si5": 2.12, "Si5–Cl6": 2.09, "Si5–Cl7": 2.15}, "bader_charge_e": -1.01, "bader_charges_e": {"Co1": 0.1, "Cl2": -0.47, "Cl3": -0.47, "Cl4": -0.71, "Si5": 1.92, "Cl6": -0.69, "Cl7": -0.69}, "work_function_eV": {"clean": 5.09, "with_it": 5.51}, "d_band_centre_of_the_bonded_atoms_when_clean_eV": -1.17, "moment_of_the_cell_μB": 0.5, "largest_move_of_a_slab_atom_Å": 0.17, "structure_Å": "Co1 0.00 0.00 1.62; Cl2 0.69 -1.85 2.48; Cl3 -0.72 1.84 2.45; Cl4 -2.83 -1.75 3.05; Si5 -1.42 -3.05 3.95; Cl6 -2.38 -3.79 5.65; Cl7 -1.35 -4.73 2.62; Co(s) -0.65 1.82 0.12; Co(s) 0.68 -1.82 0.10; Si(s) 1.38 0.49 -0.01; Si(s) -1.23 -0.45 -0.11"}}, "notes": ["SiCl4* is taken as it lands from the gas, with no full bond from its Si to the slab. A form with one may be much lower, and may be the one in which it lands on another face."], "run_times": ["a search for a fragment's poses with the learned potential PET-MAD (93 atoms): 622 s on 16 vCPUs (AMD EPYC).", "a search for a step's saddles with the learned potential PET-MAD (97 atoms): 4,334 s on 16 vCPUs (Intel Xeon).", "rev-vdW-DF2 search for a saddle and its ends in our DFT code, with the learned potential PET-MAD choosing the steps, 2 runs (97 atoms): 5,734 to 12,044 s each on 16 vCPUs (AMD EPYC, Intel Xeon).", "rev-vdW-DF2 relaxation of a slab in our DFT code (90 atoms): 25 s on 16 vCPUs (AMD EPYC).", "rev-vdW-DF2 single point on a slab in our DFT code, with a search for lower electronic states, 3 runs (90 to 97 atoms): 54 to 624 s each on 16 vCPUs (AMD EPYC, Intel Xeon).", "r²SCAN+rVV10 single point on a slab in our DFT code, with a search for lower electronic states, 2 runs (90 to 97 atoms): 262 to 1,463 s each on 16 vCPUs (Intel Xeon).", "optB88-vdW single point on a slab in our DFT code, with a search for lower electronic states, 2 runs (90 to 97 atoms): 86 to 587 s each on 16 vCPUs (AMD EPYC, Intel Xeon).", "RPBE single point on a slab in our DFT code, with a search for lower electronic states, 2 runs (90 to 97 atoms): 65 to 313 s each on 16 vCPUs (AMD EPYC).", "searches for saddles and their ends with a learned potential, and not DFT (97 atoms): 44 s on one shared H100.", "rev-vdW-DF2 force constants of an adsorbate by finite differences in our DFT code, 2 runs (97 atoms): 528 to 668 s each on 16 vCPUs (AMD EPYC)."]}